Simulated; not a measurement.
{"formula": "Cd2Zn2SF6", "space_group": "Fd-3m", "property": "relaxed structure and formation energy", "method": {"name": "r²SCAN", "program": "dft", "known_error": "On oxides and halides in our tests, it missed measured formation enthalpies by 0.07 eV per atom and volumes by 1% on average. Its competing phases and elements may have used any of our builds. Put on one zero, their energies agreed within 0.13 meV per atom in nine of ten, but about one magnetic run in fifty ended in another state."}, "notes": ["A learned potential took the relaxation's first steps, and DFT finished it. No distortion of lower symmetry was looked for, except any that an order of spins or orbitals brings, so the crystal may be unstable against one.", "The hull is built from a list of measured and predicted phases of these elements, in the same method. Most of those were relaxed by a learned potential and then loosely by DFT, which in a few left the potential's cell as it was.", "Our list of phases has no other structure of this formula, so none was compared.", "The gap of a halide in r²SCAN is typically 25 to 35% too narrow, by our tests."], "values": {"formation_energy_eV_per_atom": -2.2, "energy_above_hull_meV_per_atom": 47, "cohesive_energy_eV_per_atom": 3.41, "band_gap_eV": 3.65, "gap_is_direct": true, "least_direct_gap_eV": 3.65, "density_g_per_cm3": 5.38, "volume_Å3_per_atom": 14.08, "magnetic_order": "none", "dimensions_of_bonding": 3, "is_polar": false, "nearest_neighbours_Å": {"Zn–F": 2.06, "Cd–S": 2.33}, "neighbours": {"Cd": "2 S at 2.33 Å (180° apart) and 6 F at 2.68 Å", "Zn": "6 F at 2.06 Å [ZnF₆ octahedron, angles 86 to 94°]", "S": "4 Cd at 2.33 Å", "F": "2 Zn at 2.06 Å (135° apart) and 2 Cd at 2.68 Å"}, "shortest_distances_of_other_pairs_Å": {"Cd–Cd": 3.8, "Cd–Zn": 3.8, "Zn–Zn": 3.8}, "lowest_mixture_of_other_formulas": [{"formula": "CdF2", "space_group": "Fm-3m", "share_of_atoms": 0.545, "formation_energy_eV_per_atom": -2.495, "structure_is_from": "the Materials Project"}, {"formula": "ZnF2", "space_group": "P4_2/mnm", "share_of_atoms": 0.273, "formation_energy_eV_per_atom": -2.591, "structure_is_from": "the Materials Project"}, {"formula": "ZnS", "space_group": "F-43m", "share_of_atoms": 0.182, "formation_energy_eV_per_atom": -0.982, "structure_is_from": "the Materials Project"}], "energy_above_that_mixture_meV_per_atom": 47}, "structure": {"origin_choice": 2, "cell": {"a": 10.741}, "sites": [["Cd", "16c", 0, 0, 0], ["Zn", "16d", 0.5, 0.5, 0.5], ["S", "8a", 0.125, 0.125, 0.125], ["F", "48f", 0.4261, 0.125, 0.125]], "relaxed_in": "r²SCAN", "before_relaxation": {"source": "a calculated one from the Open Quantum Materials Database", "space_group": "Fd-3m", "origin_choice": 2, "cell": {"a": 10.666}, "sites": [["Cd", "16c", 0, 0, 0], ["Zn", "16d", 0.5, 0.5, 0.5], ["S", "8a", 0.125, 0.125, 0.125], ["F", "48f", 0.4248, 0.125, 0.125]]}}, "notes_on_the_results": {"notes": ["Through its 2 S and 6 F, Cd shares edges with 6 Cd and 6 Zn. Through its 6 F, Zn shares edges with 6 Cd, and corners with 6 Zn (Zn–F–Zn 135°).", "The formation energy is relative to hcp Cd, hcp Zn, orthorhombic S₈ and F₂ molecules.", "No moments survive from a start with parallel spins.", "The band gap is direct, at Γ."]}, "run_times": {"relaxation_and_ground_state": ["The learned potential PET-MAD, first guess at the structure, which DFT may not use (22 atoms): 12 s on 4 vCPUs (Intel Xeon).", "r²SCAN single point, 2 runs (22 atoms): 13 s (5×5×5 k-mesh) and 15 s (3×3×3 k-mesh, spin-polarised) on 4 vCPUs (Intel Xeon).", "r²SCAN relaxation (22 atoms, 3×3×3 k-mesh, 4 steps): 12 s on 4 vCPUs (Intel Xeon).", "r²SCAN single point with band energies, 2 runs (22 atoms, 3×3×3 k-mesh): 7 s (bands at 2 k-points) and 15 s (bands at 20 k-points) on 4 vCPUs (Intel Xeon).", "Together these used 4.9 vCPU-minutes."]}}